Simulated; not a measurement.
{"formula": "MgTiPt", "space_group": "P-3m1", "property": "orbital make-up of the electronic states", "method": {"name": "r²SCAN, with Löwdin's projections of the states", "program": "our DFT code", "known_error": "In our tests on 61 crystals, our DFT code and VASP agreed within 0.05 eV on a centre and 1 point on a share nine times in ten, but another choice of orbitals often changes a share by 10 to 60% of itself, and typically moves a centre by 0.1 eV, or by 0.3 for an early metal's d and 0.7 for a metal's p."}, "notes": ["Our DFT code projects the states on free atoms' orbitals, made orthogonal by Löwdin's method, and our own script averages over energy, so counts and shares are approximate.", "A shell's centre is the mean energy of the middle 80% of its filled states, over all its element's atoms, and its marks are the means around their 10% and 90% points. Its count includes its share of the bonds, so a formally empty shell has one too.", "Energies are from the Fermi level, and states are counted down to −12 eV, or −17 for Ti 3d. A shell may have gaps between its marks, so its centre is a mean and needn't be a level. Weight in a distant band can pull a mark far out, and the centre too.", "Densities of states are of both spins, and are converged to about 5%, except beside narrow peaks and in dips. Those at the Fermi level are averaged over about 0.1 eV, so beside a steep edge they take in its tail.", "The rest of the states lies in shells that aren't named, such as most elements' outer s, or in no orbital, as between the atoms. Most metals' empty p shells aren't projected on, so their neighbours' counts and shares take in part of that weight.", "These states are calculated without spin–orbit coupling, which would split Pt 5d."], "values": {"filled_shells": {"Ti 3d": {"electrons_per_atom": 3.0, "centre_eV": -2.03, "lower_mark_eV": -4.7, "upper_mark_eV": -0.2}, "Pt 5d": {"electrons_per_atom": 9.0, "centre_eV": -3.94, "lower_mark_eV": -4.8, "upper_mark_eV": -2.8}}, "states_at_the_fermi_level_per_eV_per_atom": 0.55, "mean_states_per_eV_per_atom_in_ranges_from_the_fermi_level": {"−1.5 to 0 eV": 0.61, "−0.3 to 0 eV": 0.76, "0 to 0.3 eV": 0.39, "0 to 1.5 eV": 0.83}, "shares_at_the_fermi_level_percent": {"Ti 3d": 61, "Pt 5d": 9, "the rest": 30}, "states_at_the_fermi_level_per_eV_per_atom_of_its_element": {"Ti 3d": 1.0, "Pt 5d": 0.14}}, "structure": {"cell": {"a": 4.517, "c": 5.663}, "sites": [["Mg", "1a", 0, 0, 0], ["Mg", "1b", 0, 0, 0.5], ["Ti", "2d", "1/3", "2/3", 0.2053], ["Pt", "2d", "1/3", "2/3", 0.7449]], "relaxed_in": "r²SCAN", "starting_structure": "a calculated one from the Open Quantum Materials Database"}, "ground_state": {"method": "r²SCAN", "program": "our DFT code", "energy_above_hull_meV_per_atom": 34, "magnetic_order": "none"}, "notes_on_the_results": {"notes": ["Within 1.5 eV of the Fermi level the density of states, per eV and atom and averaged over about 0.1 eV, is highest (2.20) at the upper end of that range. Within 1.5 eV of the Fermi level it is lowest (0.35) at the lower end of that range."]}, "run_times": {"this_property": ["Our DFT code, r²SCAN single point with density of states (6 atoms, 567 k-points, 3,468-point k-mesh for the density of states): 11 s on 16 vCPUs (AMD EPYC)."]}}